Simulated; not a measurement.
{"formula": "CuCrS2", "space_group": "R3m", "property": "piezoelectric response", "method": {"name": "r²SCAN, from the Berry phases and stresses of strained cells, the Born charges and the vibrations at Γ, at 0 K, with those charges from Berry phases, and with the electronic permittivity in PBEsol+U (U = 2.8 eV on Cr), in its magnetic order", "program": "dft", "known_error": "In our tests of r²SCAN on three crystals like wurtzite, d₃₃ was 2 to 20% from the measured one, and a soft crystal's coefficients, or those whose electrons' and atoms' parts largely cancel, can be much further off; none of those tests was on a magnet."}, "notes": ["The coefficients are the independent ones of one domain, in Voigt's notation, with x along a and y in the plane of a and b. e is for a held strain, and d for a free crystal.", "The remaining notes are on the crystal's structure and ground state.", "r²SCAN can choose the wrong magnetic order, or give one to a crystal that really has none."], "caution": "Some of these results are doubtful; see the notes after them.", "values": {"largest_longitudinal_e_C_per_m2": 0.33, "largest_longitudinal_d_pC_per_N": 1.9, "largest_shear_d_pC_per_N": 3.6, "size_of_hydrostatic_d_pC_per_N": 0.7, "largest_longitudinal_g_mV_m_per_N": 12.8, "largest_thickness_coupling_k2_percent": 0.3, "largest_shear_thickness_coupling_k2_percent": 0.3, "largest_clamped_film_e31f_C_per_m2": 0.22, "largest_harvesting_figure_GPa": 0.3, "e_C_per_m2": {"e15": 0.04, "e22": -0.15, "e31": -0.01, "e33": -0.33}, "d_pC_per_N": {"d15": 1.6, "d22": -1.6, "d31": 0.6, "d33": -1.9}, "elastic_constants_GPa": {"C11": 158, "C12": 56.7, "C13": 69.0, "C33": 220, "C44": 39.1, "C14": -6.6}}, "structure": {"cell": {"a": 3.512, "c": 18.345}, "sites": [["Cu", "3a", 0, 0, 0], ["Cr", "3a", 0, 0, 0.1466], ["S", "3a", 0, 0, 0.4007], ["S", "3a", 0, 0, 0.8807]], "relaxed_in": "r²SCAN", "starting_structure": "a measured one from the Crystallography Open Database"}, "ground_state": {"method": "r²SCAN", "program": "dft", "energy_above_hull_meV_per_atom": 10, "magnetic_order": "antiferromagnetic"}, "notes_on_the_results": {"notes": ["Perturbation theory here doesn't take r²SCAN with spin, so the electronic permittivity, on which k² and g rest in part, is PBEsol+U's. HSE06 gave no electronic permittivity. The response to a field didn't converge with the k-points of our usual mesh, and no finer one was run. So PBEsol stood in for HSE06, with a U of 2.8 eV on Cr. In our tests PBEsol+U's value was 8 to 34% above HSE06's in seven magnets, and 81% in one with a narrow gap, so it doesn't compare well with another crystal's in HSE06.", "The longitudinal e is largest in size along c, at −0.33 C/m². Of that, +0.02 comes from the electrons with the atoms held, and −0.35 from the atoms' shifts.", "A plate's most nearly longitudinal thickness vibration has a coupling k² of up to 0.3%, with the plate's normal along c. Along it, the static permittivity with the cell held is 16.3, and the stiffness against stretching is 220 GPa. A shear thickness vibration's k² is up to 0.3%, with the normal along (x, y, z) = (0.00, −0.67, 0.74). Its motion is along (x, y, z) = (0.00, 0.86, 0.52), with an e of 0.16 C/m² in size and a stiffness at zero field of 55.1 GPa. The static permittivity along that normal is 16.9.", "In a film that its substrate holds in the plane, the transverse coefficient e₃₁,f, which is the charge on its faces for a stretch in the plane, is up to 0.22 C/m² in size, with the film's normal along (x, y, z) = (0.00, −1.00, 0.06). With that normal, e₃₁,f is −0.22 C/m² for a stretch along (x, y, z) = (1.00, 0.00, 0.00), against −0.10 for one across that. Of the −0.22, −0.19 comes from the electrons with the atoms held, and −0.03 from the atoms' shifts. The harvesting figure e₃₁,f²/ε is up to 0.3 GPa, with the normal along (x, y, z) = (0.00, −1.00, 0.06), where the film's relative permittivity is 17.6.", "In size, the largest longitudinal d is 1.9 pC/N, along (x, y, z) = (0.00, −0.96, 0.27). The largest voltage coefficient g of a plate with electrodes on its faces, which is d over the free crystal's permittivity, both along its normal, is 12.8 mV m/N, along c. The largest shear coefficient of any cut is 3.6 pC/N in size, with the field along a, and the shear in a plane that contains the field. The hydrostatic coefficient, which is the polarisation that an equal pressure on all sides gives, is 0.7 pC/N in size. For a field along the polar axis, in whichever sense gives the larger result, the least of the three principal strain coefficients is −0.6 pC/N. That is no further from zero than its error of 0.8 pC/N, so its sign isn't settled.", "For comparison, the crystal was relaxed again and calculated wholly in PBEsol, with a U of 2.8 eV on Cr. Its volume there is 1.5% smaller. That gives a largest longitudinal e of 0.24 C/m² and d of 1.6 pC/N. That relaxation, and any run in PBEsol with phonons or Berry phases, count in this record's times, but not in its values.", "The remaining notes are on the crystal's structure and ground state.", "Learned potentials relaxed some other structures of this formula and put them higher, and DFT didn't calculate them, so one may still be lower.", "Without a U, the gap in r²SCAN of a compound with moments on an open d shell can be several times too narrow."]}, "run_times": {"this_property": ["r²SCAN finite-difference Γ-point phonons with their ground state (8 atoms, 196 k-points, spin-polarised): 3.0 min on 16 vCPUs (AMD EPYC).", "r²SCAN single point with Berry-phase polarisation, 14 runs (8 atoms, spin-polarised): from 49 s to 2.6 min (both of those: 11×11×11 k-mesh) on 16 vCPUs (AMD EPYC), summing to 27 min.", "HSE06 single point (8 atoms, 100 k-points, spin-polarised): 25 s on 16 vCPUs (AMD EPYC).", "HSE06 DFPT permittivity and Born charges with their ground state (8 atoms, 100 k-points, spin-polarised): 28 min on 32 vCPUs (AMD EPYC).", "PBEsol+U single point, 21 runs (8 atoms, spin-polarised): from 6 s (49 k-points, light settings) to 16 s (289 k-points) on 4 vCPUs, summing to 3.7 min.", "PBEsol+U search for the lowest filling of the orbitals, 3 runs (8 atoms, 16 k-points, spin-polarised, light settings): 3 to 5 s each on 4 vCPUs, summing to 12 s.", "PBEsol+U single point with band energies, 6 runs (8 atoms, 289 k-points, spin-polarised): from 14 s (bands at 11 k-points) to 33 s (bands at 112 k-points) on 4 vCPUs (Intel Xeon), summing to 2.1 min.", "PBEsol+U DFPT permittivity and Born charges with their ground state (8 atoms, 196 k-points, 448-point k-mesh for the field's response in a reduced basis, spin-polarised): 5.2 min on 16 vCPUs (AMD EPYC).", "PBEsol+U relaxation (8 atoms, 128 k-points, spin-polarised, 6 steps): 19 s on 4 vCPUs (Intel Xeon).", "PBEsol+U DFPT Γ-point phonons, permittivity and Born charges with their ground state (8 atoms, 196 k-points, 448-point k-mesh for the field's response in a reduced basis, spin-polarised): 7.0 min on 16 vCPUs (AMD EPYC).", "PBEsol+U single point with Berry-phase polarisation (8 atoms, 13×13×13 k-mesh, spin-polarised): 86 s on 16 vCPUs (AMD EPYC).", "PBEsol+U single point with Berry-phase polarisation, 4 runs (8 atoms, 13×13×13 k-mesh, spin-polarised): 1.8 to 2.5 min each on 32 vCPUs (AMD EPYC), summing to 8.3 min.", "Together these used 32 vCPU-hours."]}}